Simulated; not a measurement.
{"formula": "Ba4HgIn", "space_group": "P4/mmm", "property": "magnetic ground state among collinear orders", "method": {"name": "r²SCAN", "program": "dft", "known_error": "On metals with no moment on V to Ni or in an f shell in our tests, it told rightly whether a magnet has a net moment or is an antiferromagnet in 4 of 7, gave moments to 7 of 18 that have no magnetic order, and made weak magnets' moments several times too large. Its competing phases and elements may have used any of our builds. Put on one zero, their energies agreed within 0.13 meV per atom in nine of ten, but about one magnetic run in fifty ended in another state."}, "notes": ["The moments are spins alone, and a site's is that within a sphere whose radius is about 0.4 of its atom's shortest bond.", "The values with spin–orbit coupling rest on a further run, with no atom moved and the spins started along c. All the others leave it out."], "caution": "Some of these results are doubtful; see the notes after them.", "structure": {"cell": {"a": 4.252, "c": 15.653}, "sites": [["Ba", "2g", 0, 0, 0.3705], ["Ba", "2h", 0.5, 0.5, 0.1242], ["Hg", "1a", 0, 0, 0], ["In", "1d", 0.5, 0.5, 0.5]], "relaxed_in": "r²SCAN", "starting_structure": "a calculated one from the Open Quantum Materials Database"}, "values": {"magnetic_order": "ferromagnetic", "kind_of_order_is_decided_in_this_method": false, "net_moment_μB_per_formula_unit": 0.25, "magnetisation_T": 0.01, "site_moments_μB": {"Hg": -0.05, "In": 0.09}, "spin_polarisation_at_fermi_level_percent": -4, "with_spin_orbit": {"net_spin_moment_μB_per_formula_unit": 0.26}, "without_it_on_the_same_k_points": {"net_spin_moment_μB_per_formula_unit": 0.24}, "list_of_orders": [{"order": "parallel spins", "energy_meV_per_magnetic_atom": 0}, {"order": "spins opposed in all of the In–In pairs at 4.25 Å", "energy_meV_per_magnetic_atom": 0.7}, {"order": "no moments", "energy_meV_per_magnetic_atom": 7.5}]}, "ground_state": {"method": "r²SCAN", "program": "dft", "energy_above_hull_meV_per_atom": 13}, "notes_on_the_results": {"notes": ["By their coarse meshes of k-points, the list's energies can be several meV off.", "The polarisation is averaged over about 0.1 eV, and is negative since it favours the minority spin.", "The magnetic order is undecided, since the lowest states are too close to rank with confidence. The values are for one of them. DFT often gives a metal weak moments that the real one lacks, so this one's may not be real.", "No state is clearly lower than this one, of those found from seven collinear starts. The list's distances and energies, per Hg, are from rougher runs with fewer k-points, on the structure relaxed from parallel spins. Most of the moment lies outside the spheres of the atoms that count as magnetic, so these energies aren't couplings between those atoms' spins."]}}